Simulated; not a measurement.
{"formula": "YBiO4", "space_group": "C2/c", "property": "surface energy and band edges", "of": {"face": "(1 1 0)", "terminations": ["O, with O at 0.41 Å beneath it as cut", "Bi, with O at 0.56 Å beneath it as cut"]}, "method": {"name": "r²SCAN on a slab", "program": "dft"}, "notes": ["The cut breaks 15.4 Bi–O (2.03 to 2.35 Å) and 6.2 Y–O (2.28 to 2.33 Å) bonds per nm², for the two new faces together.", "The slab's two sides differ, so its energy and stress are their means, and any pair of numbers is in the order of the terminations.", "The slab is bare and stoichiometric. A learned potential (PET-OMat) chose its cut.", "The values leave out spin–orbit coupling.", "The remaining notes are on the crystal's structure and ground state.", "The gap in r²SCAN is typically 20 to 30% too narrow, by our tests."], "caution": "Some of these results are doubtful; see the notes after them.", "values": {"mean_surface_energy_J_per_m2": null, "ionisation_energy_eV": null, "electron_affinity_eV": null}, "structure": {"cell": {"a": 7.217, "b": 11.112, "c": 5.237, "beta": 131.08}, "sites": [["Y", "4e", 0, 0.1353, 0.25], ["Bi", "4e", 0, 0.6034, 0.25], ["O", "8f", 0.1755, 0.2822, 0.6691], ["O", "8f", 0.2466, 0.4721, 0.2342]], "relaxed_in": "r²SCAN", "starting_structure": "a calculated one from the Open Quantum Materials Database", "slab": {"atoms": 60, "thickness_A": 24.4, "surface_cell": {"a": 5.24, "b": 6.63, "gamma": 69.0}}}, "ground_state": {"method": "r²SCAN", "program": "dft", "energy_above_hull_meV_per_atom": 0, "magnetic_order": "none"}, "notes_on_the_results": {"notes": ["As cut, the slab has an electric field inside, from a polar cut or from charge that passes between its sides, and it wasn't relaxed. Another termination of this face needn't have one. Such a field tilts a slab's levels, and makes its energy depend on its thickness. So its figures are unreliable, and none is given as a value."], "on_the_method": {"known_error": "None applies, since it gives no value."}}, "run_times": {"this_property": ["The learned potential PET-OMat, first guess at the structure, which DFT may not use (12 atoms): 9 s on 4 vCPUs (AMD EPYC).", "The learned potential PET-OMat, screening and relaxations of candidate slabs, 3 runs (at most 128 atoms): from 44 s (1 face) to 7.0 min (13 faces) on 16 vCPUs (AMD EPYC), summing to 9.3 min.", "r²SCAN relaxation in a fixed cell, 6 runs (cell with vacuum): from 11 s (24 atoms, 12 k-points, 7 steps) to 40 s (72 atoms, 9 k-points, 10 steps) on 16 vCPUs, summing to 2.5 min.", "r²SCAN single point, 9 runs: from 11 s (48 atoms, 9 k-points, cell with vacuum) to 3.5 min (60 atoms, 99 k-points, cell with vacuum) on 16 vCPUs (AMD EPYC), summing to 6.8 min.", "r²SCAN single point, 7 runs: from 10 s (12 atoms, 72 k-points) to 24 s (24 atoms, 16 k-points, cell with vacuum) on 4 vCPUs (AMD EPYC), summing to 1.8 min.", "r²SCAN single point with band energies, 3 runs (cell with vacuum): from 27 s (36 atoms, 16 k-points, bands at 38 k-points) to 52 s (72 atoms, 20 k-points, bands at 20 k-points) on 16 vCPUs (AMD EPYC), summing to 2.1 min.", "r²SCAN single point with band energies, 2 runs (12 atoms, bands at 1 k-point): 7 s (45 k-points) and 9 s (112 k-points) on 4 vCPUs (AMD EPYC).", "HSE06 single point (12 atoms, 112 k-points): 20 s on 16 vCPUs (AMD EPYC).", "HSE06 single point, 3 runs (cell with vacuum): from 97 s (24 atoms, 9 k-points) to 37 min (48 atoms, 9 k-points) on 16 vCPUs (AMD EPYC), summing to 42 min.", "Together these used 17 vCPU-hours.", "These runs were for 4 cuts of its faces together."]}}